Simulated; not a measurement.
{"material": "amorphous SiO₂/largely crystalline HfO₂ with an oxide layer of 75% Tc and 25% Ba", "family": "dipole layers between amorphous silica and largely crystalline hafnia", "design": {"dopant": "Tc", "codopant": "Ba", "share": 25}, "added_cations_1e14_per_cm2": {"Ba": 1.81, "Tc": 5.44}, "method": "Learned potentials made this structure. NEP89 quenched the two films, and PET-MAD relaxed them, and then, with every mass set to 25 u, melted the middle of the stack at 5000 K, held it at 3200 K for 4.5 ps, cooled it to 1400 K in 9 ps and then to 100 K, and relaxed it. r²SCAN at 500 eV (PAW, Γ point, dipole correction) then relaxed it for up to 12 steps, towards 0.12 eV/Å. Atoms tagged 0 stayed where the potentials put them, and those tagged 2 moved as one body. The undoped stacks' and crystalline oxides' values were calculated beforehand in the DFT code, with the same PAW files. A threshold shift is the vacuum step of a blank, which is the same stack with a layer of HfO₂, less this stack's. In trials with Tc alone, no chain of bonds joined the silica to the hafnia in 8 of 11 cells. The shift of such a cell is that of two separate faces with the oxide between them, and not of a bonded gate stack.", "check_against_measurements": "This method missed its check: for six elements, differences between mean shifts were 0.32 V off, where 0.25 was allowed and predicting no change gives 0.44. That supports a large change's direction, and not its size. The other quantities are unchecked. No measured shift was compared for Ba. No measured shift was compared for Tc.", "limits": "There is no silicon channel, gate metal or fixed charge, and the layer was put at the interface by hand. The potentials have no explicit long-range electrostatics. PET-MAD's energies favour large dipoles more than r²SCAN's do, so it probably exaggerates differences between layers. The slab's free faces can set its gap. The melt's height is fixed by an assumed volume for each oxide, which the added thickness mostly repeats.", "note": "This is one small glass. Its step scatters from glass to glass by 0.6 to 1.2 V, depending on the layer, so only the mean of many is a prediction. A state's shares are as the DFT code divides it among the atoms, and another division would give other shares.", "zero_of_the_shifts": "The blank only adds HfO₂ to HfO₂, which should shift nothing, yet its vacuum step lies 0.26 ± 0.05 V from that of the stack with no layer, for an unknown cause. So the zero of these shifts is unsure by about that much, and those from the blank were mostly more negative than the measured ones.", "r2SCAN": {"vacuum_step_hafnia_less_silica_eV": -1.343, "slab_gap_eV": 1.216, "highest_filled_state_shares": {"O": 0.96, "Si": 0.0, "Hf": 0.04, "Ba": 0.0, "Tc": 0.0}, "lowest_empty_state_shares": {"O": 0.49, "Si": 0.0, "Hf": 0.03, "Ba": 0.0, "Tc": 0.48}, "threshold_shift_V": 0.114, "largest_force_left_eV_per_angstrom": 0.084, "dopants": {"Ba": {"effective_coordination_number": 7.27, "oxygen_bond_angstrom": 2.798, "share_of_its_oxygens_on_Si": 0.0, "share_of_its_oxygens_on_Hf": 0.76}, "Tc": {"effective_coordination_number": 3.84, "oxygen_bond_angstrom": 1.715, "share_of_its_oxygens_on_Si": 0.0, "share_of_its_oxygens_on_Hf": 0.42}}, "Si_O_Si_bridges": 48, "oxygens_on_one_Si": 0, "O_O_bonds": 0}, "structure_from_the_learned_potentials": {"cell_angstrom": [10.5, 10.5, 32.0], "elements": "O Si O O Si Si O O O O O Si O Si O Si O O Si O O O O Si Si O Si O Si O Si O O O Si Si O O Si O O O Si O Si O Si Si Si O O O Si Si O O O Si O O O O O O O Si O O O O O O O O O Hf Hf O O O O O O O O Hf O O O O O O O Hf O O O O O O Hf Hf O O O O Hf O Hf Hf O O O Hf Hf O O O O Hf O O O Hf O Hf O O O Hf Hf Hf O Hf O Hf O Hf Hf Hf Hf O O Hf O O O Ba O O Tc O O O O O Tc O O O O O Tc O O O O Tc Tc O O O Ba O Tc", "tags": "1000001100100110001011011011110010101011100100010011000011100010000010102122111222221221122212122111122111111221111212211121222222222211112211111111111111111111111111111111111", "positions_angstrom": [[8.429, 9.431, 9.725], [5.124, 1.172, 6.328], [5.323, 3.706, 8.666], [8.865, 1.651, 6.03], [7.66, 2.62, 6.549], [10.136, 1.412, 7.0], [7.763, 1.319, 12.451], [3.732, 0.421, 10.49], [8.237, 4.099, 6.297], [4.528, 6.225, 8.672], [0.322, 8.456, 12.372], [8.641, 9.618, 8.157], [7.549, 8.554, 5.306], [3.537, 0.923, 12.029], [3.076, 2.469, 12.014], [0.167, 6.698, 8.692], [8.772, 8.165, 7.455], [3.753, 8.69, 9.132], [2.836, 9.987, 9.523], [9.89, 0.076, 7.879], [9.884, 4.275, 10.269], [5.04, 0.949, 12.662], [0.75, 8.021, 7.895], [9.816, 7.355, 11.696], [1.005, 9.892, 11.947], [2.434, 0.303, 8.191], [7.334, 8.67, 10.655], [8.252, 7.81, 11.674], [2.329, 3.481, 11.012], [3.297, 4.318, 10.046], [5.025, 7.752, 8.716], [9.002, 6.321, 5.487], [6.196, 1.776, 10.386], [10.246, 2.674, 8.029], [9.276, 1.657, 11.971], [6.013, 2.256, 8.862], [9.847, 3.496, 18.602], [3.163, 4.462, 7.268], [10.299, 2.828, 9.625], [1.408, 4.458, 11.919], [6.49, 9.783, 11.428], [3.552, 1.296, 5.947], [1.809, 5.321, 6.966], [2.391, 10.43, 12.686], [9.44, 5.14, 6.515], [1.423, 5.681, 8.519], [2.34, 0.419, 6.581], [10.292, 4.46, 11.859], [8.935, 7.883, 5.847], [7.305, 10.165, 7.433], [1.47, 9.689, 10.383], [9.693, 3.122, 12.594], [4.047, 4.688, 8.66], [1.264, 8.144, 6.346], [5.156, 1.198, 7.965], [0.493, 4.634, 6.246], [6.266, 7.831, 9.774], [6.376, 0.862, 11.729], [9.31, 1.764, 10.343], [9.471, 5.82, 7.993], [0.996, 1.225, 6.176], [10.416, 8.448, 5.442], [9.81, 5.896, 12.429], [2.024, 6.709, 6.1], [6.22, 2.295, 5.837], [6.49, 9.203, 6.385], [7.465, 2.416, 8.153], [5.609, 8.139, 7.24], [10.319, 7.132, 10.175], [2.268, 9.375, 6.059], [1.336, 2.562, 10.088], [5.518, 10.246, 5.65], [4.385, 5.002, 26.644], [2.28, 7.968, 16.189], [6.87, 10.251, 24.877], [8.345, 3.251, 26.264], [7.565, 6.586, 19.454], [3.592, 7.123, 21.836], [8.757, 5.456, 20.489], [1.62, 3.248, 24.878], [4.387, 8.5, 26.641], [6.867, 3.252, 24.881], [9.592, 3.26, 24.676], [4.388, 1.501, 26.641], [6.048, 5.0, 23.057], [5.755, 5.002, 25.171], [4.345, 10.253, 24.684], [2.138, 4.957, 20.819], [7.214, 8.434, 15.479], [1.62, 6.748, 24.88], [1.945, 1.496, 26.691], [9.64, 1.503, 26.63], [8.431, 8.408, 19.811], [0.506, 4.998, 25.163], [6.127, 2.308, 17.434], [7.199, 8.502, 26.692], [1.944, 4.996, 26.693], [0.816, 1.495, 23.073], [1.122, 8.589, 22.956], [6.348, 1.331, 22.926], [2.906, 10.419, 19.524], [0.509, 8.497, 25.161], [4.341, 6.753, 24.686], [0.484, 6.97, 20.946], [5.073, 3.484, 20.873], [0.52, 2.016, 16.627], [10.029, 8.767, 21.211], [1.962, 5.038, 15.798], [4.958, 8.424, 21.192], [0.51, 1.497, 25.16], [7.2, 1.5, 26.691], [3.148, 1.918, 22.168], [0.082, 9.727, 15.716], [7.47, 9.956, 22.784], [5.006, 1.478, 21.413], [1.945, 8.499, 26.692], [1.263, 10.094, 20.825], [6.869, 6.751, 24.882], [1.622, 10.249, 24.875], [0.222, 5.012, 20.127], [0.134, 3.311, 21.134], [6.591, 4.589, 18.823], [9.638, 5.003, 26.637], [1.68, 3.378, 22.438], [9.64, 8.5, 26.632], [8.346, 6.749, 26.265], [4.34, 3.256, 24.686], [9.592, 6.752, 24.676], [7.198, 5.001, 26.694], [3.09, 3.247, 26.27], [8.346, 10.25, 26.262], [5.757, 1.5, 25.17], [9.596, 10.252, 24.676], [3.092, 10.247, 26.267], [5.947, 8.654, 22.995], [4.613, 5.202, 21.874], [8.789, 8.481, 22.636], [1.775, 6.548, 22.546], [3.092, 6.747, 26.27], [5.758, 8.502, 25.169], [2.066, 0.002, 22.68], [3.91, 8.734, 19.395], [8.673, 6.132, 17.673], [7.772, 0.159, 19.628], [3.58, 5.379, 13.466], [1.631, 1.892, 19.15], [9.738, 4.325, 15.895], [3.417, 6.37, 18.151], [6.325, 10.028, 20.907], [6.993, 10.066, 17.775], [5.635, 3.14, 18.802], [4.369, 1.233, 19.45], [0.507, 5.03, 23.06], [10.374, 6.954, 15.697], [3.052, 4.874, 23.066], [4.08, 3.716, 18.412], [6.27, 8.766, 16.82], [2.053, 10.311, 17.646], [5.846, 6.655, 20.56], [4.673, 5.594, 16.041], [0.305, 8.285, 18.158], [3.787, 10.136, 21.591], [10.116, 5.69, 16.774], [6.842, 1.935, 19.948], [0.804, 5.54, 18.152], [3.868, 3.107, 15.015], [4.72, 9.184, 16.332], [1.112, 9.026, 16.842], [0.167, 2.009, 18.258], [6.208, 7.368, 17.893], [9.555, 0.681, 18.598], [8.857, 0.166, 21.299], [8.188, 3.538, 22.412], [10.362, 0.499, 12.31], [3.511, 4.759, 15.035]]}, "structure_after_r2SCAN": {"cell_angstrom": [10.5, 10.5, 32.0], "elements": "O Si O O Si Si O O O O O Si O Si O Si O O Si O O O O Si Si O Si O Si O Si O O O Si Si O O Si O O O Si O Si O Si Si Si O O O Si Si O O O Si O O O O O O O Si O O O O O O O O O Hf Hf O O O O O O O O Hf O O O O O O O Hf O O O O O O Hf Hf O O O O Hf O Hf Hf O O O Hf Hf O O O O Hf O O O Hf O Hf O O O Hf Hf Hf O Hf O Hf O Hf Hf Hf Hf O O Hf O O O Ba O O Tc O O O O O Tc O O O O O Tc O O O O Tc Tc O O O Ba O Tc", "tags": "1000001100100110001011011011110010101011100100010011000011100010000010102122111222221221122212122111122111111221111212211121222222222211112211111111111111111111111111111111111", "positions_angstrom": [[8.429, 9.434, 9.728], [5.124, 1.172, 6.328], [5.323, 3.706, 8.666], [8.865, 1.651, 6.03], [7.66, 2.62, 6.549], [10.136, 1.412, 7.0], [7.77, 1.321, 12.456], [3.739, 0.43, 10.476], [8.237, 4.099, 6.297], [4.528, 6.225, 8.672], [0.321, 8.464, 12.362], [8.641, 9.618, 8.157], [7.549, 8.554, 5.306], [3.548, 0.923, 12.011], [3.087, 2.47, 12.009], [0.167, 6.698, 8.692], [8.772, 8.165, 7.455], [3.753, 8.69, 9.132], [2.84, 9.986, 9.517], [9.89, 0.076, 7.879], [9.901, 4.278, 10.269], [5.047, 0.95, 12.653], [0.75, 8.021, 7.895], [9.818, 7.36, 11.691], [1.012, 9.897, 11.938], [2.434, 0.303, 8.191], [7.336, 8.669, 10.652], [8.249, 7.8, 11.67], [2.333, 3.478, 11.007], [3.293, 4.322, 10.044], [5.025, 7.752, 8.716], [9.002, 6.321, 5.487], [6.2, 1.777, 10.388], [10.246, 2.674, 8.029], [9.282, 1.664, 11.966], [6.013, 2.256, 8.862], [10.647, 3.78, 18.191], [3.163, 4.462, 7.268], [10.303, 2.828, 9.623], [1.42, 4.454, 11.927], [6.504, 9.783, 11.44], [3.552, 1.296, 5.947], [1.809, 5.321, 6.966], [2.406, 10.43, 12.667], [9.44, 5.14, 6.515], [1.423, 5.681, 8.519], [2.34, 0.419, 6.581], [10.301, 4.465, 11.856], [8.935, 7.883, 5.847], [7.305, 10.165, 7.433], [1.476, 9.692, 10.378], [9.698, 3.128, 12.592], [4.047, 4.688, 8.66], [1.264, 8.144, 6.346], [5.156, 1.198, 7.965], [0.493, 4.634, 6.246], [6.261, 7.838, 9.777], [6.385, 0.862, 11.726], [9.307, 1.774, 10.343], [9.471, 5.82, 7.993], [0.996, 1.225, 6.176], [10.416, 8.448, 5.442], [9.83, 5.902, 12.43], [2.024, 6.709, 6.1], [6.22, 2.295, 5.837], [6.49, 9.203, 6.385], [7.465, 2.416, 8.153], [5.609, 8.139, 7.24], [10.316, 7.132, 10.173], [2.268, 9.375, 6.059], [1.336, 2.557, 10.094], [5.518, 10.246, 5.65], [5.016, 5.193, 26.275], [3.083, 8.042, 15.956], [7.501, 10.442, 24.508], [8.976, 3.443, 25.895], [8.263, 6.768, 19.069], [4.264, 7.325, 21.486], [9.433, 5.66, 20.116], [2.251, 3.439, 24.509], [5.019, 8.691, 26.272], [7.498, 3.444, 24.512], [10.223, 3.451, 24.307], [5.019, 1.692, 26.272], [6.664, 5.194, 22.679], [6.386, 5.193, 24.802], [4.976, 10.444, 24.315], [2.857, 5.151, 20.433], [8.306, 8.571, 15.214], [2.251, 6.939, 24.511], [2.576, 1.687, 26.322], [10.271, 1.695, 26.261], [9.122, 8.593, 19.426], [1.138, 5.19, 24.794], [6.827, 2.456, 17.066], [7.83, 8.694, 26.323], [2.576, 5.187, 26.324], [1.488, 1.678, 22.704], [1.769, 8.794, 22.601], [7.026, 1.522, 22.555], [3.609, 10.592, 19.169], [1.141, 8.688, 24.792], [4.972, 6.945, 24.317], [1.174, 7.172, 20.624], [5.744, 3.658, 20.503], [1.215, 2.176, 16.247], [10.724, 8.963, 20.875], [2.462, 5.176, 15.69], [5.641, 8.599, 20.831], [1.141, 1.689, 24.791], [7.832, 1.692, 26.322], [3.812, 2.098, 21.793], [1.083, 9.9, 15.178], [8.143, 10.14, 22.433], [5.684, 1.665, 21.053], [2.576, 8.691, 26.323], [1.961, 10.275, 20.465], [7.5, 6.942, 24.513], [2.254, 10.44, 24.506], [0.934, 5.24, 19.803], [0.822, 3.502, 20.758], [7.262, 4.738, 18.457], [10.269, 5.195, 26.268], [2.341, 3.553, 22.089], [10.271, 8.691, 26.263], [8.977, 6.941, 25.896], [4.971, 3.448, 24.317], [10.224, 6.944, 24.307], [7.829, 5.192, 26.325], [3.722, 3.438, 25.901], [8.977, 10.441, 25.893], [6.388, 1.692, 24.801], [10.227, 10.443, 24.307], [3.723, 10.439, 25.898], [6.619, 8.84, 22.628], [5.252, 5.386, 21.475], [9.452, 8.666, 22.266], [2.457, 6.754, 22.227], [3.723, 6.938, 25.901], [6.389, 8.693, 24.8], [2.755, 0.2, 22.328], [4.595, 8.904, 19.026], [9.4, 6.342, 17.304], [8.45, 0.315, 19.275], [3.891, 5.248, 13.201], [2.282, 2.002, 18.771], [10.413, 4.54, 15.534], [4.17, 6.47, 17.872], [7.007, 10.199, 20.538], [7.666, 10.226, 17.404], [6.33, 3.27, 18.438], [5.074, 1.398, 19.101], [1.176, 5.23, 22.671], [11.096, 7.147, 15.346], [3.716, 5.062, 22.701], [4.766, 3.822, 18.046], [7.142, 8.9, 16.365], [2.986, 10.53, 17.18], [6.511, 6.843, 20.143], [5.204, 5.53, 15.65], [1.011, 8.72, 17.722], [4.476, 10.319, 21.226], [10.859, 5.884, 16.419], [7.525, 2.106, 19.59], [1.481, 5.909, 17.883], [4.145, 3.065, 14.862], [5.703, 9.278, 15.604], [1.987, 9.263, 16.434], [0.846, 2.233, 17.866], [6.913, 7.511, 17.427], [10.173, 0.971, 18.204], [9.542, 0.344, 20.925], [8.829, 3.766, 22.045], [10.373, 0.51, 12.298], [3.917, 4.731, 14.801]]}, "run_times": ["melt and quench of 2 cells with the learned potential PET-MAD, 64 runs (175 atoms): 2,248 to 10,662 s each on 4 vCPUs (AMD EPYC, Intel Xeon).", "r²SCAN relaxation, 127 runs (175 atoms): 218 to 2,602 s each on 16 vCPUs (AMD EPYC, Intel Xeon).", "HSE06 single point, 2 runs (175 atoms): 895 to 1,028 s each on 16 vCPUs (AMD EPYC)."]}